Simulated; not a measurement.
{"formula": "AcSbS3", "space_group": "P2_1/m", "property": "Bader charges", "method": {"name": "r²SCAN+rVV10, with Bader's analysis of the density", "program": "our DFT code", "known_error": "In our tests on over 100 crystals, our DFT code's and VASP's mean charges of an element differed by 0.01 e in the median, and by about 0.3 e at most, in perchlorates, where our DFT code's match a calculation with all the electrons."}, "notes": ["A Bader charge is not an oxidation state: in a salt it's usually smaller, and in an alloy it also counts how the atoms share the space.", "Our own script averages the atoms' charges, and gives any maximum of the density on a bond between two like atoms of a non-metal or metalloid to those atoms.", "The values leave out spin–orbit coupling.", "The remaining notes are on the crystal's structure and ground state.", "The gap in r²SCAN+rVV10 is typically 20 to 30% too narrow, by our tests."], "structure": {"cell": {"a": 5.571, "b": 6.697, "c": 7.191, "beta": 105.68}, "sites": [["Ac", "2e", 0.1799, 0.25, 0.2984], ["Sb", "2e", 0.4239, 0.25, 0.88], ["S", "2e", 0.8562, 0.25, 0.8767], ["S", "4f", 0.2995, 0.5216, 0.6555]], "relaxed_in": "r²SCAN+rVV10", "starting_structure": "a calculated one from the Alexandria database"}, "values": {"mean_charges_e": {"Ac": 2.13, "Sb": 1.13, "S": -1.09}, "mean_basin_volumes_Å3": {"Ac": 24.6, "Sb": 21.8, "S": 27.6}}, "ground_state": {"method": "r²SCAN+rVV10", "program": "our DFT code", "energy_above_hull_meV_per_atom": 0, "magnetic_order": "none"}, "run_times": {"this_property": ["Our DFT code, r²SCAN+rVV10 single point with Bader charges (10 atoms, 144 k-points): 60 s on 4 vCPUs (Intel Xeon)."]}}